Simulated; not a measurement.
{"formula": "BaAg2OsCl8", "space_group": "P-1", "property": "magnetic ground state among collinear orders", "method": {"name": "r²SCAN+rVV10", "program": "dft", "known_error": "On insulators without a U in our tests, it told rightly whether a magnet has a net moment or is an antiferromagnet in 124 of 135, missed measured ordered moments by 0.4 μB on average, and gave an order to 9 of 22 that really have none. Its competing phases and elements may have used any of our builds. Put on one zero, their energies agreed within 0.13 meV per atom in nine of ten, but about one magnetic run in fifty ended in another state."}, "notes": ["The moments are spins alone, and a site's is that within a sphere whose radius is about 0.4 of its atom's shortest bond. That holds only a third to three quarters of a 4d or 5d ion's spin.", "A label such as Cl1 counts that element's sites, in the structure's order.", "The values with spin–orbit coupling rest on a further run, with no atom moved and the spins started along c. All the others leave it out.", "The ground state's two gaps alone don't show whether spin–orbit coupling has inverted the bands.", "Without a U, the gap in r²SCAN+rVV10 of a compound with moments on an open d shell can be several times too narrow.", "With spin–orbit coupling a gap in r²SCAN+rVV10 is usually too narrow, unless the bands are inverted, so it needn't be nearer the real one than the gap without.", "The magnetic orders were compared without spin–orbit coupling, which is strong on Os, and can change which is lowest."], "caution": "Some of these results are doubtful; see the notes after them.", "structure": {"cell": {"a": 5.726, "b": 6.494, "c": 8.586, "alpha": 90.37, "beta": 91.31, "gamma": 112.88}, "sites": [["Ag", "2i", 0.0208, 0.5176, 0.2364], ["Ba", "1a", 0, 0, 0], ["Os", "1b", 0, 0, 0.5], ["Cl", "2i", 0.2219, 0.7695, 0.4925], ["Cl", "2i", 0.2607, 0.2341, 0.3136], ["Cl", "2i", 0.2698, 0.2248, 0.6988], ["Cl", "2i", 0.3083, 0.6987, 0.9871]], "relaxed_in": "r²SCAN+rVV10", "starting_structure": "a calculated one from the Alexandria database"}, "values": {"magnetic_order": "antiferromagnetic", "kind_of_order_is_decided_in_this_method": true, "net_moment_μB_per_formula_unit": 0.0, "site_moments_μB": {"Os": [1.1, -1.1], "Cl1": [0.06, -0.06], "Cl2": [0.04, -0.04], "Cl3": [0.03, -0.03]}, "with_spin_orbit": {"sizes_of_spin_moments_μB": {"Os": 1.0}}, "without_it_on_the_same_k_points": {"sizes_of_spin_moments_μB": {"Os": 1.1}}, "list_of_orders": [{"order": "the ground state's order (spins opposed in none of the Os–Os pairs at 5.73 Å, all at 6.53 Å and none at 8.57 Å)", "energy_meV_per_magnetic_atom": -7.3}, {"order": "spins opposed in none of the Os–Os pairs at 5.73 Å, all at 6.53 Å and all at 8.57 Å", "energy_meV_per_magnetic_atom": -6.8}, {"order": "spins opposed in all of the Os–Os pairs at 5.73 Å, none at 6.53 Å and all at 8.57 Å", "energy_meV_per_magnetic_atom": -3.7}, {"order": "spins opposed in all of the Os–Os pairs at 5.73 Å, none at 6.53 Å and none at 8.57 Å", "energy_meV_per_magnetic_atom": -3.1}, {"order": "parallel spins", "energy_meV_per_magnetic_atom": 0}]}, "ground_state": {"method": "r²SCAN+rVV10", "program": "dft", "energy_above_hull_meV_per_atom": 56}, "notes_on_the_results": {"notes": ["By their coarse meshes of k-points, the list's energies can be several meV off.", "The crystal's strongest bonds, judged by their lengths, formed layers before its relaxation, and now form a three-dimensional network.", "Spins are parallel out to 5.73 Å, and opposed in all of the Os–Os pairs at 6.49 Å and in all at 6.79 Å. The spins form alternating (010) layers, 6.0 Å apart.", "This is the lowest state found from 13 collinear starts. The list's distances and energies, per Os, are from rougher runs with fewer k-points, on the structure relaxed from parallel spins. With the two compared states relaxed and with the full k-points, this state lies 9.5 meV per Os below parallel spins. The list leaves out further states, from −2.9 up."]}}